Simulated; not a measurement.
{"formula": "Rb4Pu3HfSe8", "space_group": "R-3m", "property": "plasma frequency and Fermi velocity", "method": {"name": "r²SCAN+rVV10", "program": "The DFT code and BoltzTraP2 26.3.1", "known_error": "In our tests on 28 metals, its plasma frequencies missed the measured ones by 13% in the median and were mostly too high, most of all in the magnets Fe and FeSn, at 1.7 and 2.6 times the measured."}, "notes": ["BoltzTraP2 interpolated the bands from 366 irreducible k-points. The sums over the Fermi surface are at 300 K, without spin–orbit coupling. The plasma frequency is Drude's, unscreened. All electrons are taken to have one mean free path λ, which isn't calculated. Correlations that make electrons heavier are left out.", "In reality an actinide's 5f bands are much changed by spin–orbit coupling and by correlation, which are left out, so these figures are only a rough guide wherever those bands reach the Fermi level.", "These are the figures of the magnetic order that is given, and can change much with that order.", "The remaining notes are on the crystal's structure and ground state.", "A partly filled 5f shell has several states in r²SCAN, and a calculation can end in one that is up to 0.1 eV per atom above the lowest, with another gap and another ranking of the magnetic orders. In our tests, r²SCAN's volumes for metals with moments on plutonium ran from 6% too small to 10% too large.", "The ground state's moments on plutonium are the spins alone, without the orbital moments that spin–orbit coupling brings. The real moments on plutonium, and their order, may be quite different, and in many such metals they vanish.", "r²SCAN+rVV10 can give a metal moments that are too large, or that the real one lacks, and can choose the wrong order."], "caution": "The crystal's structure or ground state is in some doubt; see the notes after the results.", "values": {"plasma_frequency_eV": 0.43, "rms_fermi_velocity_1e5_m_per_s": 0.62, "resistivity_times_mean_free_path_1e-16_ohm_m2": 207, "lowest_plasma_frequency_eV": 0.28, "highest_plasma_frequency_eV": 0.48, "resistivity_times_mean_free_path_along_best_axis_1e-16_ohm_m2": 157, "resistivity_times_mean_free_path_along_worst_axis_1e-16_ohm_m2": 561, "spin_polarisation_of_current_percent": 100}, "structure": {"cell": {"a": 8.476, "c": 23.579}, "sites": [["Rb", "3a", 0, 0, 0], ["Rb", "9e", 0.5, 0, 0], ["Pu", "9d", 0.5, 0, 0.5], ["Hf", "3b", 0, 0, 0.5], ["Se", "6c", 0, 0, 0.235], ["Se", "18h", 0.1543, 0.8457, 0.5646]], "relaxed_in": "r²SCAN+rVV10", "starting_structure": "a calculated one from the Alexandria database"}, "ground_state": {"method": "r²SCAN+rVV10", "program": "dft", "energy_above_hull_meV_per_atom": 10, "magnetic_order": "ferromagnetic", "kind_of_order_is_decided_in_this_method": false}, "notes_on_the_results": {"notes": ["The plasma frequency is 0.48 eV in the ab plane and 0.28 along c, with a root mean square of 0.43.", "The resistivity times λ is 157 × 10⁻¹⁶ Ω m² in the ab plane and 561 along c, with a harmonic mean of 207.", "The mean plasma frequency is 0.43 eV for the majority spin and 0.00 eV for the minority spin, which add in squares. In these sums the two spins have 0.54 and 0.00 states per eV and atom. With one relaxation time, the current's spin polarisation is 100%, in favour of the majority spin.", "The remaining notes are on the crystal's structure and ground state.", "The magnetic order is undecided, since the lowest states are too close to rank with confidence.", "The ground state's Fermi level lies about 0.2 eV above a gap of about 0.3 eV, with 1 electron between them for every 16 atoms. DFT can miss strong correlation in the 5f bands of plutonium, so the real states at the Fermi level may be quite different.", "Spin–orbit coupling takes the ground state's density of states at the Fermi level from 0.52 to 0.85 per eV per atom. So large a change may come from a sharp peak, and is then unreliable."]}, "run_times": {"this_property": ["r²SCAN+rVV10 single point with band energies, 7 runs (16 atoms, 8×8×8 k-mesh, spin-polarised): from 3.5 min (bands at 320 k-points) to 9.6 min (bands at 366 k-points) on 16 vCPUs, summing to 44 min.", "BoltzTraP2, band interpolation and Boltzmann transport, 4 runs (16 atoms): from 3 s (11 bands, 146 irreducible k-points) to 4 s (11 bands, 366 irreducible k-points) on 4 vCPUs (AMD EPYC), summing to 15 s.", "Together these used 12 vCPU-hours."]}}